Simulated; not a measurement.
{"formula": "HfZrTiNi3PdAs4", "space_group": "Pm", "property": "orbital make-up of the electronic states", "method": {"name": "r²SCAN, with Löwdin's projections of the states", "program": "our DFT code", "known_error": "In our tests on 61 crystals, our DFT code and VASP agreed within 0.05 eV on a centre and 1 point on a share nine times in ten, but another choice of orbitals often changes a share by 10 to 60% of itself, and typically moves a centre by 0.1 eV, or by 0.3 for an early metal's d and 0.7 for a metal's p."}, "notes": ["Our DFT code projects the states on free atoms' orbitals, made orthogonal by Löwdin's method, and our own script averages over energy, so counts and shares are approximate.", "A shell's centre is the mean energy of the middle 80% of its filled states, over all its element's atoms, and its marks are the means around their 10% and 90% points. Its count includes its share of the bonds, so a formally empty shell has one too.", "Energies are from the Fermi level, and states are counted down to −12 eV, or −17 for Hf 5d, Zr 4d, Ti 3d, As 4s and As 4p. A shell may have gaps between its marks, so its centre is a mean and needn't be a level. Weight in a distant band can pull a mark far out, and the centre too.", "Densities of states are of both spins, and are converged to about 5%, except beside narrow peaks and in dips. Those at the Fermi level are averaged over about 0.1 eV, so beside a steep edge they take in its tail.", "The rest of the states lies in shells that aren't named, such as most elements' outer s, or in no orbital, as between the atoms. Most metals' empty p shells aren't projected on, so their neighbours' counts and shares take in part of that weight.", "These states are calculated without spin–orbit coupling, which would split Hf 5d."], "structure": {"cell": {"a": 6.349, "b": 3.775, "c": 7.299, "beta": 90.77}, "sites": [["Hf", "1a", 0, 0, 0], ["Zr", "1b", 0.0663, 0.5, 0.3736], ["Ti", "1b", 0.5582, 0.5, 0.5093], ["Ni", "1a", 0.3796, 0, 0.2507], ["Ni", "1b", 0.1612, 0.5, 0.7521], ["Ni", "1b", 0.6675, 0.5, 0.1321], ["Pd", "1a", 0.8928, 0, 0.6297], ["As", "1a", 0.3001, 0, 0.5844], ["As", "1a", 0.7534, 0, 0.3058], ["As", "1b", 0.3015, 0.5, 0.0573], ["As", "1b", 0.7435, 0.5, 0.8205]], "relaxed_in": "r²SCAN", "starting_structure": "a calculated one from the Open Quantum Materials Database"}, "values": {"filled_shells": {"Hf 5d": {"electrons_per_atom": 3.1, "centre_eV": -3.23, "lower_mark_eV": null, "upper_mark_eV": -0.8}, "Zr 4d": {"electrons_per_atom": 3.2, "centre_eV": -3.01, "lower_mark_eV": -7.7, "upper_mark_eV": -0.7}, "Ti 3d": {"electrons_per_atom": 3.0, "centre_eV": -2.32, "lower_mark_eV": -6.3, "upper_mark_eV": -0.6}, "Ni 3d": {"electrons_per_atom": 8.9, "centre_eV": -2.22, "lower_mark_eV": -4.0, "upper_mark_eV": -1.0}, "Pd 4d": {"electrons_per_atom": 9.1, "centre_eV": -4.2, "lower_mark_eV": -5.9, "upper_mark_eV": -2.0}, "As 4s": {"electrons_per_atom": 1.6, "centre_eV": -12.2, "lower_mark_eV": -13.1, "upper_mark_eV": -8.0}, "As 4p": {"electrons_per_atom": 3.8, "centre_eV": -4.38, "lower_mark_eV": -6.5, "upper_mark_eV": -1.4}}, "states_at_the_fermi_level_per_eV_per_atom": 0.14, "mean_states_per_eV_per_atom_in_ranges_from_the_fermi_level": {"−1.5 to 0 eV": 0.66, "−0.3 to 0 eV": 0.16, "0 to 0.3 eV": 0.51, "0 to 1.5 eV": 0.59}, "shares_at_the_fermi_level_percent": {"Ni 3d": 27, "Ti 3d": 21, "As 4p": 16, "Zr 4d": 13, "Hf 5d": 12, "Pd 4d": 5, "As 4s": 1, "the rest": 4}, "states_at_the_fermi_level_per_eV_per_atom_of_its_element": {"Hf 5d": 0.19, "Zr 4d": 0.21, "Ti 3d": 0.34, "Ni 3d": 0.14, "Pd 4d": 0.075, "As 4s": 0.004, "As 4p": 0.064}}, "ground_state": {"method": "r²SCAN", "program": "our DFT code", "energy_above_hull_meV_per_atom": 36, "magnetic_order": "none"}, "notes_on_the_results": {"notes": ["Part of Hf 5d lies far down, among the s bands, which pull its lower mark down to −8.6 eV, so that isn't given as a value.", "Within 1.5 eV of the Fermi level the density of states, per eV and atom and averaged over about 0.1 eV, is highest (1.07) at the lower end of that range. Within 1.5 eV of the Fermi level it is lowest (0.13) at −0.05 eV."]}, "run_times": {"this_property": ["Our DFT code, r²SCAN single point with density of states (11 atoms, 300 k-points, 1,683-point k-mesh for the density of states): 2.7 min on 16 vCPUs (Intel Xeon)."]}}